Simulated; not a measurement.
{"property": "how strain changes a hop's barrier", "host": "β-Ga2O3", "formula": "Ga2O3", "defect": "an interstitial Al", "symbol": "Al_i", "method": "Plane-wave PAW DFT, in a supercell of 170 sites with one k-point away from Γ, Gaussian smearing of 0.01 eV and no symmetry, at 0 K and without vibrations, dispersion or spin–orbit coupling. The starts are the lowest form and the highest saddle of the lowest path for long-range travel that a search with elastic bands had found in r²SCAN, without strain and with an older build. r²SCAN relaxed the atoms to 0.005 eV/Å without strain, and to 0.01 at each strain of the series. The saddle, to twice those forces, came from a minimum-mode search that tested its curvature and order once but not its ends, and was mostly followed by relaxations across that mode and our own Newton steps along it. HSE06 and PBEsol each moved the atoms again, without strain. Each method has its own lattice and elastic constants, and its cutoff's middle is 570 eV in r²SCAN, 510 eV in HSE06 and 510 eV in PBEsol. Each relaxed cell was searched for lower electronic states. A strained one starts from the unstrained structure and magnetic order, so another form may come lower under strain. Dipoles come from the stress less the perfect supercell's, averaged over the defect's own symmetry. Charged formation energies have Kumagai and Oba's correction, with r²SCAN's static permittivity and its slope in the strain. Their dipoles take the band edge's own slope, in place of the program's estimated offset. A barrier is a plain difference of energies.", "known_error": "This kind missed its check against measurements. The main methods missed five measured migration volumes, all small, by 93% of their mean size on average. Only one was in a host with a gap, germanium, where r²SCAN has the right sign but over twice the size. No saddle's anisotropy was checked. A migration volume can depend on the supercell's size, mostly in oxides and Ge. In r²SCAN a larger supercell changed 13 of 77 migration volumes by over 10% and 0.5 Å³, with a median of 19% among those. Ten of them were among the 32 in oxides, and two among the five in Ge.", "definitions": "Strain and stress are positive in tension. The conventional cell's a lies along x and its b in the plane of x and y, and tensors are listed as xx, yy, zz, yz, xz and xy. The elastic dipole is minus the formation energy's slope in the strain, with the atoms' chemical potentials fixed. The relaxation volume is that energy's slope in the pressure, where 1 Å³ is 6.24 meV/GPa. It's the crystal's change of volume at a fixed number of sites. An atom's listed neighbours are only its nearest, and may leave out bonds that are over about a tenth longer. A charged defect's values depend on where its electrons go, and have the Fermi level tied to the valence band's top unless they name the conduction band. Where a strain splits either edge, dipoles and slopes take its mean. The barrier is the saddle's energy over the lowest form's, which needn't lie beside it, and leaves out the defect's formation. The migration dipole is the saddle's less the mean over the lowest form's orientations, and a positive migration volume means that pressure raises the barrier. Under biaxial strain the crystal is a film on the named plane with a free face, and under uniaxial stress a bar along the named direction with free sides, both by linear elasticity.", "notes": ["Another form lay within 0.15 eV of the lowest, and could fall below it under strain.", "This charge needn't be the stable one at a given Fermi level.", "Without strain, one such path runs only along one line, or any equivalent one, and the search found none as low that spreads further.", "At a biaxial strain of -2% in r²SCAN, the lowest form may have changed its form, as an atom moved 0.47 Å and its energy is 24 meV higher than the stresses account for."], "host_crystal": {"space_group": "C2/m", "a_b_c_Å": {"r²SCAN": [12.256, 3.04, 5.809], "HSE06": [12.279, 3.042, 5.808], "PBEsol": [12.279, 3.047, 5.81]}, "β_in_r²SCAN_degrees": 103.8, "volume_per_atom_Å3": {"r²SCAN": 10.51, "HSE06": 10.53, "PBEsol": 10.56}, "bulk_modulus_GPa": {"r²SCAN": 181, "HSE06": 181, "PBEsol": 168}, "elastic_constants_in_r²SCAN_GPa": {"C11": 243, "C12": 126, "C13": 138, "C15": -20, "C22": 355, "C23": 84, "C25": 13, "C33": 355, "C35": 9, "C44": 55, "C46": 19, "C55": 74, "C66": 99}, "band_gap_eV": {"r²SCAN": 3.02, "HSE06": 4.19, "PBEsol": 2.23}, "gap_under_pressure_meV_per_GPa": {"r²SCAN": 45.0, "HSE06": 46.3, "PBEsol": 45.6}}, "lowest_form": {"charge": 3, "net_spin_μB": 0, "structure_in_r²SCAN": {"point_group_within_0.1_Å": "m", "in_words": "One Al lies between the sites, with 4 O at 1.76 to 1.86 Å and 1 Ga at 2.53 Å. One Ga lies between the sites, with 4 O at 1.80 to 1.88 Å and 1 Ga at 2.54 Å. A site of Ga, which in the perfect crystal has 4 neighbours at a mean 1.84 Å, is empty, with 3 O at 1.73 to 1.81 Å and 1 O at 2.07 Å from its middle. The host's other largest moves are Ga by 0.64 Å.", "nearest_atoms_Å": ["Ga -1.48 -0.01 -0.06", "Al 1.34 0.01 -0.33", "O -0.18 0.00 -1.31", "O 1.17 -1.44 0.66", "O 1.18 1.46 0.67", "O -1.41 0.00 1.75", "O 3.19 0.01 -0.19", "O -2.67 -1.45 -0.23", "O -2.69 1.42 -0.21", "Ga 3.18 0.00 -2.06", "Ga -3.48 0.01 1.50"]}, "Bader_charges_and_volumes_in_r²SCAN": "Al +2.58 e and 3.2 Å³; Ga +1.91 e and 8.3 Å³; the perfect host's Ga +1.99 e and 7.7 Å³; the perfect host's O -1.33 e and 12.4 Å³", "elastic_dipole_eV": {"r²SCAN": [15.1, 6.3, 19.4, 0.0, -2.1, 0.0], "HSE06": [15.9, 7.3, 19.2, 0.0, -1.8, 0.0], "PBEsol": [13.6, 5.0, 18.9, 0.0, -2.0, 0.0]}, "relaxation_volume_Å3": {"r²SCAN": 12.1, "HSE06": 12.7, "PBEsol": 11.9}, "relaxation_volume_with_the_Fermi_level_at_the_conduction_band_Å3": {"r²SCAN": 33.8, "HSE06": 34.9, "PBEsol": 33.8}}, "saddle": {"charge": 3, "net_spin_μB": 0, "structure_in_r²SCAN": {"point_group_within_0.1_Å": "m", "in_words": "One Al has 3 O at 1.71 to 1.80 Å, and lies 0.84 Å from a site of Ga, which in the perfect crystal has 4 neighbours at a mean 1.84 Å. One Ga lies between the sites, with 4 O at 1.83 to 1.88 Å. One Ga lies between the sites, with 3 O at 1.77 to 1.84 Å and 1 O at 2.02 Å. A site of Ga, which in the perfect crystal has 6 neighbours at a mean 2.00 Å, is empty, with 6 O at 1.98 to 2.25 Å from its middle.", "nearest_atoms_Å": ["Ga -1.98 -0.01 0.85", "Al 2.77 0.01 0.05", "Ga 0.29 0.01 -1.00", "O 3.25 -1.59 -0.27", "O 3.26 1.62 -0.26", "O -3.18 0.00 -0.45", "O 1.09 0.01 0.70", "O -0.74 -1.50 -1.15", "O 1.75 0.01 -2.11", "O -0.74 1.51 -1.17", "O -1.27 -1.56 1.55", "O -1.28 1.55 1.54", "O -3.35 -0.01 2.34"]}, "Bader_charges_and_volumes_in_r²SCAN": "Al +2.57 e and 3.7 Å³; Ga +1.89 e and 8.3 Å³; Ga +1.92 e and 8.1 Å³", "elastic_dipole_eV": {"r²SCAN": [10.6, 12.5, 18.5, 0.0, 4.5, 0.0], "HSE06": [11.9, 12.8, 18.6, 0.0, 5.0, 0.0], "PBEsol": [9.1, 11.7, 16.6, 0.0, 4.0, 0.0]}, "relaxation_volume_Å3": {"r²SCAN": 11.9, "HSE06": 12.5, "PBEsol": 11.4}, "relaxation_volume_with_the_Fermi_level_at_the_conduction_band_Å3": {"r²SCAN": 33.5, "HSE06": 34.7, "PBEsol": 33.3}}, "hop": {"largest_moves_between_its_ends": "Al by (0.3, 0.0, 1.2) Å", "barrier_eV": {"r²SCAN": 0.75, "HSE06": 0.81, "PBEsol": 0.72}, "migration_dipole_eV": {"r²SCAN": [-4.6, 6.1, -1.0, 0.0, 6.7, 0.0], "HSE06": [-4.1, 5.5, -0.7, 0.0, 6.8, 0.0], "PBEsol": [-4.5, 6.6, -2.4, 0.0, 5.9, 0.0]}, "migration_volume_Å3": {"r²SCAN": -0.3, "HSE06": -0.2, "PBEsol": -0.6}, "slopes_of_the_barrier": {"meV_per_%_of_biaxial_strain": {"(0 0 1)": {"r²SCAN": -32, "HSE06": -27, "PBEsol": -46}}, "meV_per_%_of_strain_under_uniaxial_stress": {"[1 0 0]": {"r²SCAN": 37, "HSE06": 33, "PBEsol": 35}}}, "classical_rates_with_an_assumed_prefactor_of_1e13_per_s": {"at_400_°C": {"log10_of_hops_per_s": {"r²SCAN": 7.4, "HSE06": 6.9, "PBEsol": 7.6}, "factor_at_1_GPa_of_pressure": {"r²SCAN": 1.0, "HSE06": 1.0, "PBEsol": 1.1}, "range_of_the_methods_in_decades": 0.7}, "at_1000_°C": {"log10_of_hops_per_s": {"r²SCAN": 10.0, "HSE06": 9.8, "PBEsol": 10.2}, "factor_at_1_GPa_of_pressure": {"r²SCAN": 1.0, "HSE06": 1.0, "PBEsol": 1.0}, "range_of_the_methods_in_decades": 0.4}}}, "agreement_of_the_methods": "Each of the defect's volumes and slopes has 3 methods. Of the 7 that aren't close to zero, they agree on every sign, and their range is a median 9% of the largest size.", "series_in_r²SCAN": {"hydrostatic_pressure": {"volume_change_%": [-1.5, 0.0, 1.5], "pressure_GPa": [2.8, 0.0, -2.63], "lowest_form": {"mean_distance_from_Al_to_its_4_nearest_O_Å": [1.801, 1.799, 1.796]}, "saddle": {"mean_distance_from_Al_to_its_3_nearest_O_Å": [1.737, 1.739, 1.741]}, "barrier_eV": [0.747, 0.751, 0.758]}, "biaxial_strain_on_(0 0 1)": {"strain_%": [-2.0, -1.0, 0.0, 1.0, 2.0], "stress_GPa": [-6.97, -3.54, 0.0, 3.55, 7.05], "volume_change_per_unit_strain": 1.37, "lowest_form": {"mean_distance_from_Al_to_its_4_nearest_O_Å": [1.832, 1.809, 1.799, 1.791, 1.789]}, "saddle": {"mean_distance_from_Al_to_its_3_nearest_O_Å": [1.726, 1.731, 1.739, 1.754, 1.771]}, "barrier_eV": [0.972, 0.812, 0.751, 0.738, 0.74]}, "uniaxial_stress_along_[1 0 0]": {"strain_%": [-1.0, 0.0, 1.0], "stress_GPa": [-1.54, 0.0, 1.56], "volume_change_per_unit_strain": 0.38, "lowest_form": {"mean_distance_from_Al_to_its_4_nearest_O_Å": [1.798, 1.799, 1.801]}, "saddle": {"mean_distance_from_Al_to_its_3_nearest_O_Å": [1.742, 1.739, 1.737]}, "barrier_eV": [0.716, 0.751, 0.788]}}, "run_times": ["r²SCAN relaxation and search for lower states of the perfect supercell, in the DFT code (170 atoms): 139 s on 8 vCPUs (AMD EPYC).", "r²SCAN relaxation and search for lower states, in the DFT code (171 atoms): 234 s on 8 vCPUs (AMD EPYC).", "r²SCAN relaxations and searches for lower states under strain of the perfect supercell, in the DFT code, 3 runs (170 atoms): 254 to 506 s each on 8 vCPUs (AMD EPYC).", "r²SCAN relaxations and searches for lower states under strain, in the DFT code (171 atoms): 1,167 s on 8 vCPUs (AMD EPYC).", "r²SCAN saddle search and search for lower states, in the DFT code (171 atoms): 919 s on 8 vCPUs (AMD EPYC).", "r²SCAN saddle searches and searches for lower states under strain, in the DFT code (171 atoms): 1,973 s on 8 vCPUs (AMD EPYC).", "HSE06 relaxation and search for lower states of the perfect supercell, in the DFT code (170 atoms): 29 s on one H200.", "HSE06 relaxation and search for lower states, in the DFT code (171 atoms): 28 s on one H200.", "HSE06 saddle search and search for lower states, in the DFT code (171 atoms): 28 s on one H200.", "PBEsol relaxation and search for lower states of the perfect supercell, in the DFT code (170 atoms): 99 s on 8 vCPUs (AMD EPYC).", "PBEsol relaxation and search for lower states, in the DFT code (171 atoms): 154 s on 8 vCPUs (AMD EPYC).", "PBEsol saddle search and search for lower states, in the DFT code (171 atoms): 178 s on 8 vCPUs (AMD EPYC)."]}